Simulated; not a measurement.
{"title": "A matched pair for the selective deposition of HfO₂: Hf(NMe₂)₄, with SiMe₃(NMe₂) as the inhibitor, on Ru(0001) and on HfO₂", "precursor": "Hf(NMe₂)₄ [tetrakis(dimethylamido)hafnium]", "inhibitor": "SiMe₃(NMe₂) [(dimethylamino)trimethylsilane]", "co-reactant": "H₂O [water]", "series": ["Selective deposition: Hf(NMe₂)₄ [tetrakis(dimethylamido)hafnium], after SiMe₃(NMe₂) [(dimethylamino)trimethylsilane], on two surfaces. The first is each member in turn, and the second is amorphous HfO₂ with 6.7 OH per nm²", "Selective deposition: each precursor, after SiMe₃(NMe₂) [(dimethylamino)trimethylsilane], on two surfaces. The first is bare Ru(0001), and the second is amorphous HfO₂ with 6.7 OH per nm²", "Selective deposition: Hf(NMe₂)₄ [tetrakis(dimethylamido)hafnium], after each inhibitor, on two surfaces. The first is bare Ru(0001), and the second is amorphous HfO₂ with 6.7 OH per nm²"], "method": "Plane-wave PAW DFT, on periodic slabs. Learned potentials quenched any glass and proposed the poses and paths, and r²SCAN+rVV10 refined the lowest, so it gives the structures, bond lengths and charges. The other functionals' energies are single points on those structures, with hybrids only where the slab has a gap. A lower pose or path may exist, and only a few sorts of first reaction were searched. On a layer those were up to three sorts at what is left of the surface, and one attack on the inhibitor.", "known_errors": "Such calculations failed our test of whether they predict a measured selectivity. A kinetic rule, which we fixed beforehand, turned their energies into a call of growth on one surface, on the other, or with no selectivity. It was right for 22 of 50 published cases (44%), where always saying “no selectivity” is right for 25. Of the 25 selective cases it got 6 and had 3 backwards, and it called 9 of the other 25 selective. Where all the functionals agreed it was right for 19 of 38. On 24 further cases it got 11, as does that same guess. This tests the slabs, the energies and that rule together, and says nothing of any one energy's accuracy. The simpler comparisons of rates that are given here weren't tested themselves, and neither they nor the methods' agreement should be read as a forecast of whether or where a film grows. Each surface is one small, ideal patch, which is taken to stay as it is. A rate is that of the most reactive site that was found, however scarce, so a face with few such sites can seem as reactive as one with many. Steps, grain boundaries, dirt, later reactions, the precursor's decomposition in the gas and the growth of nuclei are left out, so a ratio of first steps' rates isn't a film's selectivity. This method's transition states missed our check against measurements: r²SCAN+rVV10 put 18 of 19, mostly of small molecules on silicon and metals, lower against the gas than experiments do, and was off by 0.38 eV on average (76% of their mean size, or 3.7 decades in a rate at 250 °C), and rev-vdW-DF2 by 0.30 eV (59%). A second check judged r²SCAN+rVV10's mean errors by pass marks that we fixed beforehand. Its measurements are mostly of small molecules, and its desorptions mostly of weakly bound ones, near 200 K. The 55 free-energy barriers to desorption from metals were 22% off, mostly too high, which passes, but is no better than guessing one value for all (rev-vdW-DF2 was 30% off, mostly too low, and misses). Without Au and Ag r²SCAN+rVV10's error is 32%, which would miss. The 31 on bare oxides and graphite were 18% off, which passes (rev-vdW-DF2 was 29% off, and misses). The 20 prefactors of desorption were 1.5 decades off, mostly too high, which only just passes, but is no better than guessing one value for all. The 16 free-energy barriers to a first reaction on metals were 26% off, mostly too low, which misses (rev-vdW-DF2 was 26% off, mostly too low, and misses). The 14 free-energy barriers to a layer's decomposition on metals were 51% off, mostly too high, which misses, and is no better than guessing one value for all (rev-vdW-DF2 was 50% off, and misses). The worst was four times too high, in a perfect layer that left its fragments no free site, and 3 more layers gave no value. The 10 chances that a precursor reacts at a collision were 4.2 decades off, too high in 8, which misses, and is no better than guessing one value for all (rev-vdW-DF2 was 4.0 decades off, too high in 8, and misses). About half of those references are our estimates from the dose that saturates a face, whereas the calculation is for its best site. The 12 chances that H₂ or CH₄ reacts at a collision with a metal were 1.6 decades off, too high in 12, which passes (rev-vdW-DF2 was 1.0 decades off, too high in 10, and passes). The 43 full layers' densities were 27% off, which misses. On metals the outcome was right for 42 of 43 molecules that react on heating, and 18 of 27 that leave whole, which misses. Another 5 of its slowest cases hadn't ended. No rate was checked for a precursor of Mo, Ru or Hf, on a native oxide, or for any precursor on a layer.", "definitions": "Energies are electronic ones, in eV, with no zero-point term. A binding energy, a top and a reaction energy count from the surface and the molecule apart, and are negative where they lie lower. A reaction's top is its highest saddle, or what stands in for one, and its products may lie higher still. Its barrier is that top above the whole molecule's bound state, as it's given. No barrier was searched between that state and the gas or a path's start, so the desorption barrier is taken as the binding's size. A reaction's values are those of the site where its path was followed, and its product may lie lower at another. A table of the fastest reaction's rates takes each method's own fastest at each temperature. But on a layer each reaction's way in from the gas was followed too, and gives the top where it's the harder step. A layer's loss counts from the intact layer, with any co-reactant apart. It's that of one of the better-held molecules, so a weaker one may go sooner, and the last ones later. A method that has no value for it is given r²SCAN+rVV10's in the fates. Those and the uptakes are a freshly dosed layer's, before any co-reactant. A star marks what is bound to the surface, and ·H a molecule or ligand that has taken up a hydrogen.", "rates": {"about": "Rates are by transition-state theory, from each named method's energies on r²SCAN+rVV10's structures, with a value for each temperature. The spread is the range of the methods' logarithms. rev-vdW-DF2 and optB88-vdW are close kin, so their agreement shows little. Gases are ideal, with their translation, rigid rotation, symmetry number and spin. Calculated vibrations are r²SCAN+rVV10's harmonic ones, of the whole molecule and of the surface's light atoms that it engages. A small imaginary one counts as real, and any under 50 cm⁻¹ is raised to that. Estimated vibrations come from a rule of ours, which turns a gas's rigid motions into soft vibrations and is fitted to calculated ones, so their prefactors are only typical ones. On 919 calculated states, most of them outside that fit, it misses the free energy's thermal part by 12% on average (about 13-fold in a rate at 280 °C), and by far more with bulky ligands, so it's shifted to match a like calculated state where there is one. For a bulky precursor that is bonded or reacting on an insulator's layer, that shift instead comes from fits of ours to how tightly its structure is held, made on about 4,000 calculated states. With each face left out in turn, they miss those states' thermal part by 5% on average (about threefold in a rate at 250 °C). They're less sure in the most crowded states, and at a top that is no saddle. On a conductor's layer the same fits are used, and are less sure, since they were made on insulators. They're corrected there by half of their mean miss on the clean face, for that precursor or else for others. Every site is taken to cover 0.2 nm², to match the calculated one, to ignore its neighbours and to trap each molecule that strikes it while it's empty. Desorption follows from that by detailed balance. “At once” marks a constant over kT/h, about 10¹³ s⁻¹, where this theory fails and no spread is given. A reaction's rate is how fast an unreacted site is converted for good, if that were its only reaction. A product can fall back until its by-product leaves, or until a further step uses it up, which is assumed to take a second. Only the time that a site spends unreacted is counted, so a rate can exceed that step's. A layer's group that leaves as a molecule counts as lost only once it's in the gas. An H atom that splits off an arriving molecule on a metal is assumed not to return. The rate includes the wait for a molecule, so it can't exceed the collisions, and methods that all reach that limit may still differ on the barrier. Tunnelling, other conformers and a weakly bound molecule's free gliding are left out, so the spread isn't the whole error. These are single steps on an ideal face, and not rates of growth.", "celsius": [150, 250, 350], "pressures_Pa": {"precursor": 10, "inhibitor": 100, "co-reactant": 100}}, "surfaces": {"Ru(0001)": {"is": "bare Ru(0001)", "work_function_eV": {"r²SCAN+rVV10": 5.15}}, "HfO₂": {"is": "amorphous HfO₂ with 6.7 OH per nm²", "note": "This is one patch of 1.2 nm² of one glass, whose sites differ from each other and from other patches'.", "slab's_band_edges_from_the_vacuum_eV": {"r²SCAN+rVV10": {"highest_filled": -5.69, "lowest_empty": -1.4}, "HSE06-D3(BJ)": {"highest_filled": -6.39, "lowest_empty": -1.07}}}}, "precursor_on_the_clean_surfaces": {"Ru(0001)": {"cell": "1.01 nm², 64 atoms before the gas, 3×3 k-points and 510 eV", "doubts": ["Some of these results are doubtful; see the notes after them."], "whole_molecule": {"held_by": "3 bonds between its Hf and the face's Ru and 3 bonds between its N and the face's Ru", "shortest_distances_Å": {"its Hf to the face's Ru": 2.85, "its N to the face's Ru": 2.22}, "its_most_stretched_bond": "Hf–N, by 5%", "bader_charge_of_the_bound_molecule_e": 0.01, "binding_energy_eV": {"r²SCAN+rVV10": -4.0, "rev-vdW-DF2": -3.24, "optB88-vdW": -3.21, "spread": "0.79 eV (20%)"}, "vibrations": "calculated", "desorption": {"log10_rate_constant_per_second": {"r²SCAN+rVV10": [-23.9, -14.8, -8.6], "rev-vdW-DF2": [-14.8, -7.4, -2.5], "optB88-vdW": [-14.5, -7.2, -2.3], "spread": [9.4, 7.6, 6.3]}}}, "fastest_reaction_by_r²SCAN+rVV10_at_250_C": {"equation": "Hf(NMe₂)₄ → C₈H₂₃HfN₄* + H*, by C–H scission", "doubts": ["Some of these results are doubtful; see the notes after them."], "sort": "scission of one of its C–H bonds", "lengths_at_its_top_Å": {"C–H, parting": 1.52}, "bader_charge_of_the_gas's_atoms_at_its_end_e": -0.48, "reaction_energy_eV": {"r²SCAN+rVV10": -4.51, "rev-vdW-DF2": -3.7, "optB88-vdW": -3.55, "spread": "0.96 eV (21%)"}, "vibrations": "calculated", "notes_on_the_results": {"doubts": ["On its path the molecule comes near its periodic image, so the values include that contact."]}}, "other_reactions": [{"equation": "Hf(NMe₂)₄ → Hf(NMe₂)₃* + NMe₂*", "doubts": ["Some of these results are doubtful; see the notes after them."], "r²SCAN+rVV10": {"reaction_energy_eV": -3.94}, "notes_on_the_results": {"doubts": ["At 250 °C its product mostly falls back.", "On its path the molecule comes near its periodic image, so the values include that contact."]}}], "notes_on_the_results": {"doubts": ["The bound molecule comes within 2.8 Å of its periodic image, so its energy includes that contact."]}}, "HfO₂": {"cell": "1.19 nm², 105 atoms before the gas, 1×1 k-points and 540 eV", "doubts": ["Some of these results are doubtful; see the notes after them."], "whole_molecule": {"held_by": "1 bond between its Hf and the face's O, 1 bond between its N and the face's Hf and 1 hydrogen bond between its N and the face's H", "shortest_distances_Å": {"its Hf to the face's O": 2.13, "its N to the face's Hf": 2.33, "its N to the face's H": 1.88}, "its_most_stretched_bond": "Hf–N, by 11%", "bader_charge_of_the_bound_molecule_e": 0.07, "binding_energy_eV": {"r²SCAN+rVV10": -2.19, "rev-vdW-DF2": -1.83, "optB88-vdW": -2.14, "HSE06-D3(BJ)": -2.18, "ωB97M-V": -2.24, "spread": "0.41 eV (19%)"}, "vibrations": "calculated", "desorption": {"log10_rate_constant_per_second": {"r²SCAN+rVV10": [-2.5, 2.2, 5.5], "rev-vdW-DF2": [1.7, 5.7, 8.3], "optB88-vdW": [-1.9, 2.7, 5.9], "HSE06-D3(BJ)": [-2.4, 2.3, 5.5], "ωB97M-V": [-3.2, 1.7, 5.0], "spread": [4.9, 4.0, 3.3]}}}, "fastest_reaction_by_r²SCAN+rVV10_at_250_C": {"equation": "O–H* + Hf(NMe₂)₄ → O–Hf(NMe₂)₃* + HNMe₂", "doubts": ["Some of these results are doubtful; see the notes after them."], "sort": "exchange of its NMe₂ with the face's O–H", "lengths_at_its_top_Å": {"O–H, parting": 1.1, "H–N, forming": 1.5, "Hf–O, forming": 2.56}, "desorption_barrier_of_the_by_product_eV": {"r²SCAN+rVV10": 1.08, "rev-vdW-DF2": 0.94, "optB88-vdW": 1.08, "HSE06-D3(BJ)": 0.92, "ωB97M-V": 1.17, "spread": "0.25 eV (23%)"}, "vibrations": "calculated and estimated", "notes_on_the_results": {"doubts": ["Another proposed path, which might be lower, came to nothing in DFT."]}}, "other_reactions": [{"equation": "Hf(NMe₂)₄ → HfC₈H₂₄N₄(H)*, with what it took from the face in brackets", "no_result": "DFT followed it, but its top, its product or its rate was unsound, so its values are left out. As calculated it wasn't clearly faster than those that are given, though it might be."}, {"equation": "Hf(NMe₂)₄ → Hf(NMe₂)₃* + NMe₂*", "no_result": "DFT followed it, but its top, its product or its rate was unsound, so its values are left out. As calculated it wasn't clearly faster than those that are given, though it might be."}], "notes_on_the_results": {"doubts": ["The face has rearranged under the bound molecule, in that 1 of its Hf–O bonds parted. The binding includes that, and no barrier to it was searched for."]}}}, "inhibitor_on_the_clean_surfaces": {"Ru(0001)": {"cell": "1.01 nm², 64 atoms before the gas, 3×3 k-points and 510 eV", "whole_molecule": {"held_by": "1 bond between its N and the face's Ru", "shortest_distances_Å": {"its N to the face's Ru": 2.35}, "its_most_stretched_bond": "Si–N, by 5%", "bader_charge_of_the_bound_molecule_e": 0.03, "binding_energy_eV": {"r²SCAN+rVV10": -1.45, "rev-vdW-DF2": -1.1, "optB88-vdW": -1.15, "spread": "0.35 eV (24%)"}, "vibrations": "calculated", "desorption": {"log10_prefactor_per_second_at_250_C": 18.7, "log10_rate_constant_per_second": {"r²SCAN+rVV10": [1.7, 5.0, 7.2], "rev-vdW-DF2": [5.9, 8.4, 10.0], "optB88-vdW": [5.3, 7.9, 9.6], "spread": [4.2, 3.4, 2.8]}}}, "fastest_reaction_by_r²SCAN+rVV10_at_250_C": {"equation": "SiMe₃(NMe₂) → C₅H₁₄NSi* + H*, by C–H scission", "doubts": ["Some of these results are doubtful; see the notes after them."], "sort": "scission of one of its C–H bonds", "lengths_at_its_top_Å": {"C–H, parting": 1.45}, "bader_charge_of_the_gas's_atoms_at_its_end_e": -0.6, "reaction_energy_eV": {"r²SCAN+rVV10": -2.25, "rev-vdW-DF2": -1.81, "optB88-vdW": -1.68, "spread": "0.57 eV (25%)"}, "vibrations": "calculated", "log10_prefactor_per_second_at_250_C": 12.0, "notes_on_the_results": {"doubts": ["Its reaction energy is that of a lower form of the product, to which no way was calculated."]}}, "other_reactions": [{"equation": "SiMe₃(NMe₂) → SiMe₃* + NMe₂*", "doubts": ["Some of these results are doubtful; see the notes after them."], "r²SCAN+rVV10": {"reaction_energy_eV": -2.14}, "notes_on_the_results": {"doubts": ["No path was found.", "On its path the molecule comes near its periodic image, so the values include that contact.", "Its reaction energy is that of a lower form of the product, to which no way was calculated."]}}]}, "HfO₂": {"cell": "1.19 nm², 105 atoms before the gas, 1×1 k-points and 540 eV", "whole_molecule": {"held_by": "1 bond between its N and the face's Hf", "shortest_distances_Å": {"its N to the face's Hf": 2.73}, "its_most_stretched_bond": "Si–N, by 4%", "bader_charge_of_the_bound_molecule_e": 0.02, "binding_energy_eV": {"r²SCAN+rVV10": -1.17, "rev-vdW-DF2": -0.89, "optB88-vdW": -1.18, "HSE06-D3(BJ)": -1.27, "ωB97M-V": -1.31, "spread": "0.42 eV (36%)"}, "vibrations": "calculated", "desorption": {"log10_prefactor_per_second_at_250_C": 19.3, "log10_rate_constant_per_second": {"r²SCAN+rVV10": [6.9, 9.3, 10.9], "rev-vdW-DF2": [10.4, 12.1, "at once"], "optB88-vdW": [6.9, 9.3, 10.9], "HSE06-D3(BJ)": [5.8, 8.4, 10.1], "ωB97M-V": [5.3, 8.0, 9.8], "spread": [5.1, 4.1, null]}}}, "fastest_reaction_by_r²SCAN+rVV10_at_250_C": {"equation": "O–H* + SiMe₃(NMe₂) → O–SiMe₃* + HNMe₂", "sort": "exchange of its NMe₂ with the face's O–H", "lengths_at_its_top_Å": {"O–H, parting": 1.67, "H–N, forming": 1.04, "Si–O, forming": 1.85}, "reaction_energy_with_the_by_product_in_the_gas_eV": {"r²SCAN+rVV10": -0.96, "rev-vdW-DF2": -0.85, "optB88-vdW": -0.94, "HSE06-D3(BJ)": -1.02, "ωB97M-V": -0.95, "spread": "0.17 eV (18%)"}, "desorption_barrier_of_the_by_product_eV": {"r²SCAN+rVV10": 0.95, "rev-vdW-DF2": 0.84, "optB88-vdW": 1.01, "HSE06-D3(BJ)": 0.97, "ωB97M-V": 0.93, "spread": "0.17 eV (18%)"}, "vibrations": "calculated", "log10_prefactor_per_second_at_250_C": 11.8}, "other_reactions": [{"equation": "SiMe₃(NMe₂) → SiMe₃* + NMe₂*, with further changes of bonds", "doubts": ["Some of these results are doubtful; see the notes after them."], "r²SCAN+rVV10": {"reaction_energy_eV": -1.41}, "notes_on_the_results": {"doubts": ["Bonds other than its own changed too, and the energies include that.", "Its reaction energy is that of a lower form of the product, to which no way was calculated."]}}]}}, "inhibitor_layers": {"Ru(0001)": {"form": "a layer of SiC₅H₁₄N from SiMe₃(NMe₂), held by C–Ru and N–Ru bonds (SiMe₃(NMe₂) → SiC₅H₁₄N* + ½ H₂)", "molecules_in_the_cell": 3, "molecules_per_nm2": 1.9, "height_Å": 5.4, "bonds_to_the_face": {"C–Ru": {"for_each_molecule": 3.0, "mean_Å": 2.33}, "N–Ru": {"for_each_molecule": 1.0, "mean_Å": 2.34}}, "share_of_the_face_hidden_from_above": 0.8, "widest_opening_from_above_Å": 1.8, "widest_opening_with_one_missing_Å": 7.6, "energy_of_adding_the_first_eV": {"r²SCAN+rVV10": -1.65, "rev-vdW-DF2": -1.35, "optB88-vdW": -1.29, "spread": "0.36 eV (22%)"}, "loss_by_heat": {"equation": "C₅H₁₄NSi* → CH₂* + C₄H₁₂NSi*", "doubts": ["Only the scission of one of each molecule's Si–C bonds was searched. Its other bonds may part far sooner.", "Some of these results are doubtful; see the notes after them."], "reaction_energy_eV": {"r²SCAN+rVV10": -0.73, "rev-vdW-DF2": -0.68, "optB88-vdW": -0.59, "spread": "0.14 eV (19%)"}, "vibrations": "calculated and estimated", "log10_rate_of_crossing_its_top_per_molecule_per_second": {"r²SCAN+rVV10": [10.1, 10.6, 11.0], "rev-vdW-DF2": [10.3, 10.8, 11.1], "optB88-vdW": [9.4, 10.1, 10.5], "spread": [0.9, 0.7, 0.6]}, "notes_on_the_results": {"doubts": ["By r²SCAN+rVV10 at 250 °C its product mostly falls back, so its rate of crossing is an upper limit on its decomposing by this path.", "Another proposed path, which might be lower, came to nothing in DFT.", "In C₅H₁₄NSi* → CH₂* + C₄H₁₂NSi* nothing was followed to the gas. Its products were reached by no joined path, and may still lie far above their lowest places. So the molecule may decompose nearly as fast as it crosses that top.", "Its reaction energy is that of a lower form of the product, to which no way was calculated."]}}, "loss_by_H₂O": {"equation": "C₅H₁₄NSi* + H₂O → SiMe₃(NMe₂) + OH*", "doubts": ["Some of these results are doubtful; see the notes after them."], "reaction_energy_with_the_by_product_in_the_gas_eV": {"r²SCAN+rVV10": 0.86, "rev-vdW-DF2": 0.68, "optB88-vdW": 0.64, "spread": "0.22 eV (26%)"}, "the_same_with_the_product_settled_to_a_lower_form_which_the_rates_do_not_use_eV": {"r²SCAN+rVV10": 0.73, "rev-vdW-DF2": 0.61, "optB88-vdW": 0.6, "spread": "0.13 eV (18%)"}, "vibrations": "calculated", "log10_rate_per_molecule_per_second": {"r²SCAN+rVV10": [-1.7, -0.8, -0.2], "rev-vdW-DF2": [-3.2, -2.1, -1.3], "optB88-vdW": [-2.2, -1.3, -0.6], "spread": [1.5, 1.3, 1.1]}, "notes_on_the_results": {"doubts": ["The layer is crowded, in that its weakest molecule gains 0.4 eV less than a lone one in r²SCAN+rVV10. Any one molecule's loss can relieve that, so a fast loss may only thin the layer."]}}}, "HfO₂": {"height_Å": 3.5, "bonds_to_the_face": {"Si–O": {"for_each_molecule": 1.0, "mean_Å": 1.66}}, "share_of_the_face_hidden_from_above": 0.76, "widest_opening_from_above_Å": 3.5, "widest_opening_with_one_missing_Å": 5.1, "face's_protons_left_in_the_cell": {"O–H": 5}, "energy_of_adding_the_first_eV": {"r²SCAN+rVV10": -1.02, "rev-vdW-DF2": -0.89, "optB88-vdW": -1.01, "HSE06-D3(BJ)": -1.08, "ωB97M-V": -1.03, "spread": "0.19 eV (19%)"}, "loss_by_heat": {"equation": "C₃H₉OSi* + H* → C₃H₁₀OSi", "note": "In r²SCAN+rVV10 its top is crossed far faster than this, and the rate is set by the escape of what leaves.", "reaction_energy_with_the_by_product_adsorbed_eV": {"r²SCAN+rVV10": 0.79, "rev-vdW-DF2": 0.72, "optB88-vdW": 0.72, "HSE06-D3(BJ)": 0.78, "ωB97M-V": 0.82, "spread": "0.10 eV (13%)"}, "reaction_energy_with_the_by_product_in_the_gas_eV": {"r²SCAN+rVV10": 2.28, "rev-vdW-DF2": 2.02, "optB88-vdW": 2.25, "HSE06-D3(BJ)": 2.31, "ωB97M-V": 2.36, "spread": "0.34 eV (15%)"}, "vibrations": "calculated", "log10_rate_per_molecule_per_second": {"r²SCAN+rVV10": [-7.8, -2.8, 0.5], "rev-vdW-DF2": [-4.7, -0.3, 2.6], "optB88-vdW": [-7.4, 0.8], "HSE06-D3(BJ)": [-8.2, -3.1, 0.3], "ωB97M-V": [-8.7, -3.6, -0.1]}}, "loss_by_H₂O": {"equation": "C₃H₉OSi* + H₂O → C₃H₁₀OSi + OH*", "reaction_energy_with_the_by_product_in_the_gas_eV": {"r²SCAN+rVV10": 0.47, "rev-vdW-DF2": 0.45, "optB88-vdW": 0.6, "HSE06-D3(BJ)": 0.62, "ωB97M-V": 0.55, "spread": "0.17 eV (36%)"}, "vibrations": "calculated", "log10_rate_per_molecule_per_second": {"r²SCAN+rVV10": [0.6, 1.0, 1.1], "rev-vdW-DF2": [0.1, 0.3, 0.5], "optB88-vdW": [0.1, 0.5, 0.7], "HSE06-D3(BJ)": [-0.7, -0.3, 0.0], "ωB97M-V": [-0.4, 0.3, 0.5], "spread": [1.3, 1.3, 1.1]}}}}, "precursor_on_a_full_layer": {"HfO₂": {"note": "These take the layer as given, though r²SCAN+rVV10 doesn't show it to stay at 350 °C.", "cell": "1.19 nm², with 141 atoms in the slab and its layer, 1×1 k-points and a cutoff of 540 eV", "not_searched": ["The clean face's reaction Hf(NMe₂)₄ → Hf(NMe₂)₃* + NMe₂* wasn't searched here."], "whole_molecule": {"held_by": "no bond or hydrogen bond, going by distances", "shortest_distances_Å": {"its N to an inhibitor's H": 2.48}, "height_of_its_Hf_above_the_undisturbed_layer's_highest_heavy_atom_Å": 0.6, "bader_charge_of_the_bound_molecule_e": 0.01, "binding_energy_eV": {"r²SCAN+rVV10": -0.94, "rev-vdW-DF2": -0.76, "optB88-vdW": -1.22, "HSE06-D3(BJ)": -1.06, "ωB97M-V": -1.1, "spread": "0.46 eV (49%)"}, "vibrations": "estimated", "desorption": {"log10_prefactor_per_second_at_250_C": 19.1, "log10_rate_constant_per_second": {"r²SCAN+rVV10": [9.2, 11.1, 12.4], "rev-vdW-DF2": [11.4, 12.9, "at once"], "optB88-vdW": [5.9, 8.5, 10.1], "HSE06-D3(BJ)": [7.8, 10.0, 11.4], "ωB97M-V": [7.3, 9.6, 11.1], "spread": [5.5, 4.4, null]}}}, "fastest_reaction_by_r²SCAN+rVV10_at_250_C": {"equation": "Hf(NMe₂)₄ → HfC₈H₂₄N₄(H)*, with what it took from the face in brackets", "doubts": ["Some of these results are doubtful; see the notes after them."], "sort": "a reaction in which the face's O–H bond parts", "lengths_at_its_top_Å": {"O–H, parting": 1.2, "N–H, forming": 1.34}, "vibrations": "calculated and estimated", "log10_prefactor_per_second_at_250_C": 10.8, "notes_on_the_results": {"doubts": ["By r²SCAN+rVV10 at 250 °C its product mostly falls back, so its rate rests on the assumed further step, and would be higher if that is quicker.", "Its product has a HfC₈H₂₅N₄ with no bond to the face or the layer. Whether that would stay wasn't calculated."]}}, "other_reactions": [{"equation": "O–H* + Hf(NMe₂)₄ → O–Hf(NMe₂)₃* + HNMe₂", "doubts": ["Some of these results are doubtful; see the notes after them."], "notes_on_the_results": {"doubts": ["The search drew one of the face's own O atoms 2.1 Å up in the products, and the energies include that. No barrier to that was calculated.", "Other bonds changed too, or an inhibitor was pushed up, and the energies include that."]}}, {"equation": "O–[C₃H₉Si]* + Hf(NMe₂)₄ → O–Hf(NMe₂)₃* + [C₃H₉Si]NMe₂, where the inhibitor's group is in square brackets", "doubts": ["Some of these results are doubtful; see the notes after them."], "notes_on_the_results": {"doubts": ["Its saddle wasn't followed down to the reactants and the products.", "Other bonds changed too, or an inhibitor was pushed up, and the energies include that."]}}]}}, "precursor_on_a_layer_with_one_molecule_missing": {"Ru(0001)": {"note": "These take the layer as given, though r²SCAN+rVV10 doesn't show it to stay at 150 or 250 or 350 °C.", "cell": "1.57 nm², with 142 atoms in the slab and its layer, 2×2 k-points and a cutoff of 510 eV", "doubts": ["Some of these results are doubtful; see the notes after them."], "not_searched": ["No further reaction was searched, since in the learned potential the precursor reacts freely with the face itself."], "whole_molecule": {"held_by": "bonding of its Hf to the face's Ru and bonding of its N to the face's Ru", "shortest_distances_Å": {"its Hf to the face's Ru": 2.82}, "height_of_its_Hf_above_the_undisturbed_layer's_highest_heavy_atom_Å": -2.1, "bader_charge_of_the_bound_molecule_e": 0.0, "binding_energy_eV": {"r²SCAN+rVV10": -3.04, "rev-vdW-DF2": -2.38, "optB88-vdW": -2.51, "spread": "0.66 eV (22%)"}, "vibrations": "estimated", "desorption": {"log10_prefactor_per_second_at_250_C": 24.1, "log10_rate_constant_per_second": {"r²SCAN+rVV10": [-11.4, -4.6, 0.0], "rev-vdW-DF2": [-3.6, 1.7, 5.3], "optB88-vdW": [-5.2, 0.4, 4.2], "spread": [7.8, 6.3, 5.3]}}}, "fastest_reaction_by_r²SCAN+rVV10_at_250_C": {"equation": "Hf(NMe₂)₄ → C₈H₂₃HfN₄* + H*, by C–H scission", "doubts": ["Some of these results are doubtful; see the notes after them."], "sort": "scission of one of its C–H bonds", "lengths_at_its_top_Å": {"C–H, parting": 1.52}, "reaction_energy_eV": {"r²SCAN+rVV10": -3.51, "rev-vdW-DF2": -2.8, "optB88-vdW": -2.81, "spread": "0.71 eV (20%)"}, "vibrations": "estimated", "log10_prefactor_per_second_at_250_C": 13.0, "notes_on_the_results": {"doubts": ["Its saddle wasn't followed down to the reactants and the products.", "The search moved inhibitors by up to 2.8 Å across the face, and the energies include that. No barrier to those moves was calculated, so the layer may block more than this shows."]}}, "notes_on_the_results": {"doubts": ["The search moved inhibitors by up to 2.9 Å across the face, and the energies include that. No barrier to those moves was calculated, so the layer may block more than this shows."]}}, "HfO₂": {"note": "These take the layer as given, though r²SCAN+rVV10 doesn't show it to stay at 350 °C.", "cell": "1.19 nm², with 129 atoms in the slab and its layer, 1×1 k-points and a cutoff of 540 eV", "not_searched": ["The clean face's reaction Hf(NMe₂)₄ → Hf(NMe₂)₃* + NMe₂* wasn't searched here."], "whole_molecule": {"held_by": "no bond or hydrogen bond, going by distances", "shortest_distances_Å": {"its H to the face's Hf": 2.69}, "height_of_its_Hf_above_the_undisturbed_layer's_highest_heavy_atom_Å": 0.2, "bader_charge_of_the_bound_molecule_e": 0.01, "binding_energy_eV": {"r²SCAN+rVV10": -1.04, "rev-vdW-DF2": -0.9, "optB88-vdW": -1.33, "HSE06-D3(BJ)": -1.25, "ωB97M-V": -1.15, "spread": "0.43 eV (41%)"}, "vibrations": "estimated", "desorption": {"log10_prefactor_per_second_at_250_C": 19.1, "log10_rate_constant_per_second": {"r²SCAN+rVV10": [8.1, 10.2, 11.6], "rev-vdW-DF2": [9.7, 11.5, 12.7], "optB88-vdW": [4.6, 7.4, 9.3], "HSE06-D3(BJ)": [5.6, 8.2, 9.9], "ωB97M-V": [6.8, 9.1, 10.7], "spread": [5.1, 4.1, 3.4]}}}, "other_reactions": [{"doubts": ["Its top is a structure with a sum of its reacting bonds' lengths held where, in DFT's own scan along that, the force on its spring changed sign.", "Some of these results are doubtful; see the notes after them."], "notes_on_the_results": {"doubts": ["Its top is a constrained structure, and no saddle.", "Other bonds changed too, or an inhibitor was pushed up, and the energies include that."]}}]}}, "comparison": {"about": "These are calculated steps on ideal slabs, and no forecast of whether or where a film grows, even where the methods agree. A rule that we built on such steps called 22 of 50 published cases of selective deposition rightly (44%), where always saying “no selectivity” gets 25. What follows comes from the same states as the rates above. The precursor's uptake is how often an empty site gains it for at least a second. Where the bound molecule stays that long, every collision is assumed to count, less any that a calculated saddle before that state turns back. Otherwise it's the collisions times the chance of its likeliest reaction that leaves its central atom there. It has a range where a product can fall back or carry that atom off, or where the whole molecule, if it ignored its neighbours, would fill most sites but leaves within a second, as the further step that uses that state up takes a second or no time. Where r²SCAN+rVV10 has a by-product leave within that second, its calculated exit is the further step, and gives no range. By our own criterion the inhibitor stays where a lone molecule takes the layer's form within 100 s at 100 Pa, and then can't return to the gas within a second. A form that loses an H to a metal, or an acidic one to a bare metallic nitride's N or a metal's adsorbed O (whose hop to the metal is assumed), stays instead unless it's over 0.2 eV uphill in free energy, with that H adsorbed or gone as H₂ at 0.1 Pa, and always where we lack the H's energy. The layer is then taken to be complete, unless heat removes one of its molecules, or takes one over the top of a scission on a metal (other than a β hydrogen's), within a second, which may only thin it, and the precursor then has no rate. Nor has it where a form that wouldn't last crosses such a top, or loses one of two fragments other than H, sooner than it returns to the gas. Otherwise, where no form stays the surface is taken to be clean, though a few molecules may still break there, and where only another form does, whose layer wasn't calculated, the precursor has no rate. A layer is full by our own cut-off on what a further molecule gains, and a missing molecule's site is as it was before the inhibitor came. Further bonds, cross-links and reactions of a molecule's leftover ligands are left out, and only a few sorts of loss were searched. A form that has given off a by-product is assumed not to return, though on a hydroxylated oxide it might, by taking a neighbouring OH's proton.", "the_inhibitor's_fate": {"Ru(0001)": {"note": "These leave out a possible way of decomposing, which wasn't searched.", "r²SCAN+rVV10": ["thins or decomposes", "thins or decomposes", "thins or decomposes"], "rev-vdW-DF2": ["thins or decomposes", "thins or decomposes", "thins or decomposes"], "optB88-vdW": ["thins or decomposes", "thins or decomposes", "thins or decomposes"]}, "HfO₂": {"r²SCAN+rVV10": ["stays", "stays", "thins or decomposes"], "rev-vdW-DF2": ["stays", "stays", "thins or decomposes"], "optB88-vdW": ["stays", "stays", "thins or decomposes"], "HSE06-D3(BJ)": ["stays", "stays", "thins or decomposes"], "ωB97M-V": ["stays", "stays", "stays"]}}, "log10_of_the_precursor's_uptake_on_Ru(0001)_over_that_on_HfO₂": {"without the inhibitor": {"r²SCAN+rVV10": [0.0, 0.0, 0.0], "rev-vdW-DF2": [0.0, 0.0, 0.2], "optB88-vdW": [0.0, 0.0, 0.0], "spread": [0.0, 0.0, 0.2]}}, "at_250_C": {"the inhibitor": "By r²SCAN+rVV10, on Ru(0001) the inhibitor thins or decomposes, and on HfO₂ it stays. On Ru(0001) heat breaks up a better-held molecule of the layer in very roughly 10^-11 s (C₅H₁₄NSi* → CH₂* + C₄H₁₂NSi*, -0.7 eV), though its fragments may rejoin. What that leaves can differ from the calculated gap. On Ru(0001) H₂O removes a better-held molecule of the layer in about 10^1 s (C₅H₁₄NSi* + H₂O → SiMe₃(NMe₂) + OH*, +0.9 eV), which may only thin it, as it's crowded. What that leaves can differ from the calculated gap. On HfO₂ heat removes a better-held molecule of the layer in about 10^3 s (C₃H₉OSi* + H* → C₃H₁₀OSi, +2.3 eV). What that leaves can differ from the calculated gap. On HfO₂ H₂O removes a better-held molecule of the layer in about 10^-1 s (C₃H₉OSi* + H₂O → C₃H₁₀OSi + OH*, +0.5 eV). What that leaves can differ from the calculated gap. On HfO₂ one more molecule would still lower the free energy, by about 0.8 eV, so a real layer is probably denser, and may block better. The film's own surface is like HfO₂, so in this model further doses of the inhibitor would fare on the film as they do there.", "without the inhibitor": "By r²SCAN+rVV10, on Ru(0001) the precursor binds by 4.0 eV and stays, and is assumed to be taken up at every collision, which is an upper limit, as any barrier on its way in is left out. On HfO₂ the precursor is taken up by reacting (O–H* + Hf(NMe₂)₄ → O–Hf(NMe₂)₃* + HNMe₂), at about 10^4 s⁻¹. Its calculated uptake is within tenfold on the two by all 3 methods. It's over 1 s⁻¹ on both by all 3 methods."}}, "run_times": {"about": "Measured hours of all the calculations that this pair draws on, most of which other records share. A card is a GPU.", "programs": ["dft", "dft", "PET-MAD-S 1.6.0", "simple-dftd3 1.7"], "r²SCAN+rVV10": {"core_hours": 2029.73}, "rev-vdW-DF2": {"core_hours": 179.24}, "optB88-vdW": {"core_hours": 196.56}, "HSE06-D3(BJ)": {"core_hours": 12.44, "card_hours": 0.41}, "ωB97M-V": {"core_hours": 35.39, "card_hours": 0.89}, "searches, and other runs": {"core_hours": 756.02, "card_hours": 0.37}}}